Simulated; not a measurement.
{"material": "amorphous Ga₄₆In₃₅Sn₁₉ oxide", "nominal_atomic_percent": {"Ga": 17.73, "In": 13.49, "O": 61.46, "Sn": 7.32}, "how_its_cells_were_made": "The learned potential PET-MAD-S 1.6 cooled 6 melts of about 98 atoms (starting temperature 2900 to 3900 K) at 65 to 86 K/ps, with its pressure corrected to DFT's, to 45% of their starting temperature, and then to 300 K in a few ps. VASP, in r²SCAN+rVV10 without spin, then relaxed each glass's atoms and volume at 0 K. Springs kept the hot anions from pairing. So fast a quench leaves more disorder than a real glass has, and the composition may really crystallise or unmix.", "cell": "Number 3 of 6. One cell's values scatter about the glass's.", "atoms_in_the_cell": {"Ga": 18, "In": 14, "O": 62, "Sn": 7}, "structure": {"method": "A learned potential's quench, last relaxed in r²SCAN+rVV10 by our DFT code.", "cubic_cell_side_angstrom": 10.865, "positions_angstrom": {"Ga": [[10.44, 9.47, 5.17], [10.82, 8.8, 1.78], [2.84, 9.98, 4.16], [8.53, 1.75, 0.88], [1.49, 0.2, 10.74], [2.71, 8.52, 9.15], [5.66, 0.46, 4.65], [1.04, 3.06, 1.38], [9.88, 1.8, 8.76], [0.05, 9.47, 8.64], [4.94, 10.55, 9.58], [3.32, 2.43, 3.53], [0.53, 5.77, 3.09], [1.49, 0.52, 6.34], [6.82, 6.47, 3.28], [4.54, 7.82, 2.72], [6.96, 1.63, 8.83], [9.22, 1.37, 5.71]], "In": [[7.88, 9.43, 10.47], [4.85, 8.44, 6.59], [0.2, 5.13, 9.06], [7.79, 9.82, 7.2], [0.69, 3.73, 6.14], [5.41, 6.41, 0.11], [0.01, 0.77, 2.99], [9.09, 6.32, 0.49], [9.12, 6.24, 5.22], [3.64, 5.43, 8.48], [2.08, 6.28, 0.57], [7.92, 9.39, 2.82], [3.54, 2.78, 10.14], [8.97, 3.6, 3.31]], "O": [[0.24, 1.77, 5.85], [6.31, 8.04, 2.23], [3.63, 9.4, 2.6], [1.38, 8.01, 7.96], [3.9, 6.6, 1.58], [1.33, 9.29, 10.07], [0.77, 10.45, 1.47], [3.4, 3.39, 8.14], [8.39, 2.14, 9.94], [10.7, 7.67, 5.46], [8.05, 7.59, 4.12], [6.63, 5.47, 1.68], [8.89, 5.43, 9.45], [9.99, 9.57, 3.31], [4.34, 4.03, 3.3], [6.25, 10.73, 3.03], [7.4, 4.88, 4.22], [9.6, 5.44, 2.31], [3.62, 6.58, 6.71], [8.81, 10.33, 5.48], [3.15, 0.89, 6.89], [2.83, 3.38, 5.29], [7.22, 7.39, 10.32], [10.13, 2.5, 1.52], [8.64, 1.12, 7.53], [5.1, 4.53, 6.18], [5.68, 5.64, 8.97], [8.75, 3.16, 5.65], [6.25, 2.75, 7.57], [2.07, 6.12, 4.46], [1.51, 4.71, 1.92], [1.04, 5.5, 7.12], [0.3, 10.11, 6.89], [5.23, 1.54, 9.71], [8.38, 10.83, 1.11], [4.13, 9.39, 8.39], [3.81, 0.69, 4.17], [10.76, 3.28, 8.18], [1.63, 2.14, 2.9], [9.14, 8.97, 8.73], [5.93, 10.12, 5.97], [0.19, 6.54, 10.56], [5.74, 2.22, 5.13], [1.01, 7.4, 2.27], [7.42, 2.78, 1.95], [6.78, 7.95, 7.32], [9.15, 8.34, 1.1], [2.18, 4.74, 9.93], [3.51, 7.09, 9.91], [1.74, 2.09, 10.86], [10.56, 4.8, 4.54], [1.16, 10.55, 4.55], [6.8, 10.59, 8.88], [5.76, 9.8, 0.25], [0.05, 0.44, 9.41], [3.41, 10.84, 10.85], [9.19, 1.53, 3.8], [8.01, 5.49, 6.82], [3.02, 8.74, 5.47], [5.08, 6.82, 4.23], [4.73, 4.22, 0.19], [4.46, 1.94, 1.88]], "Sn": [[6.99, 3.87, 6.02], [4.75, 10.84, 1.6], [4.3, 2.54, 6.64], [1.69, 7.21, 6.18], [5.66, 3.67, 1.81], [7.43, 6.45, 8.5], [3.86, 5.29, 4.83]]}}, "density": {"method": "The volume that VASP's r²SCAN+rVV10 gave after the learned potential's quench.", "known_error": "It was 4% from the measured density (root mean square) in 45 oxide glasses and dense films.", "g_per_cm3": 6.07}, "thermal_conductivity": {"method": "Calculated by the harmonic theory of Allen and Feldman, in r²SCAN+rVV10 without spin, by our plane-wave PAW DFT code. That relaxed the cell's atoms again at its volume, to 0.003 eV/Å, and found its force constants by perturbation theory, at 500 eV and Γ. They were interpolated to 4×4×4 wavevectors, with the long-ranged forces of the Born charges. A mode's diffusivity sums its couplings to the others by the heat flux, and we gave that sum's delta function a Gaussian's standard deviation of 1 meV, which is four spacings of the lower half of the modes. The modes have Bose–Einstein statistics, and the structure is frozen at every temperature. Anharmonicity, the long free paths of sound waves, any electrons' heat and a film's interfaces are left out.", "known_error": "It usually reads low, and it failed its check on films. For about 55 bulk oxide glasses at room temperature, it gave a median 0.8 of the measured value, and 0.65 to 1.1 for eight in ten. About a quarter of those were measured as diffusivities, which we multiplied by our own heat capacities. For 19 oxide and nitride films the median was 0.8 too, but that range was 0.5 to 1.6, and it predicted the changes between one laboratory's films no better than assuming none. In–Zn and In–Ga–Zn oxides read 0.45 to 0.75, and no oxide of Hf or Zr could be checked. Other temperatures are nearly unchecked, and the cold values can be much lower still, as Si₃N₄'s was at 100 K.", "at_300_k_w_per_m_k": 0.794, "along_x_y_and_z_at_300_k_w_per_m_k": [0.805, 0.812, 0.764], "by_temperature_w_per_m_k": {"100 K": 0.442, "150 K": 0.583, "200 K": 0.679, "250 K": 0.746, "300 K": 0.794, "400 K": 0.852, "500 K": 0.885, "600 K": 0.904}}, "dielectric_response": {"method": "Perturbation theory in r²SCAN+rVV10 by our DFT code, on a shifted 2×2×2 mesh, with the ions' part from the harmonic modes at Γ. One soft mode can dominate that part in a cell.", "known_error": "These weren't themselves checked against measurements. In 356 oxide cells both constants were a median 2% above those of a method in VASP, whose static constant erred by about 25% against measured oxides. That one was 1.6 to 1.8 times too high for five of nine films with much La or Zr, and only 0.4 to 0.6 of the four highest measured constants, those of Nb₂O₅, SrTa₂O₆, LaLuO₃ and a bismuth borate.", "electronic_dielectric_constant": 4.01, "static_dielectric_constant": 12.4, "mean_born_charges_e": {"Ga": 2.94, "In": 3.31, "O": -2.05, "Sn": 3.98}}, "run_times": ["r²SCAN+rVV10 relaxation, perturbation theory with a field and Allen–Feldman sums in our DFT code (101 atoms): 500 s on 16 vCPUs (AMD EPYC)."]}